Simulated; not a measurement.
{"formula": "HfS", "space_group": "I4_1md", "property": "elastic stiffness", "method": {"name": "r²SCAN, from the stresses under strains of about 1% with the atoms relaxed, at 0 K", "program": "dft", "known_error": "In our tests of r²SCAN on semiconductors and insulators without moments, the bulk modulus was typically 6% from the measured one (167 crystals), and the shear modulus 4%, mostly too high (57). The strained cells have tetrahedra with Blöchl's correction."}, "notes": ["The constants are the independent ones, in Voigt's notation, with x along a and y in the plane of a and b.", "The first three moduli are a polycrystal's, as Hill's means of Reuss's and Voigt's bounds, and they give the sound speeds and the Debye temperature. The hydrostatic bulk modulus is a single crystal's, in the limit of zero pressure. The minimum conductivity is Cahill's estimate of what vibrations alone would carry in the same solid fully disordered, at high temperature, and isn't the crystal's.", "An elastically stable crystal can still have unstable vibrations.", "The values leave out spin–orbit coupling.", "The remaining notes are on the crystal's structure and ground state.", "With spin–orbit coupling a gap in r²SCAN is usually too narrow, so it needn't be nearer the real one than the gap without."], "caution": "The crystal's structure or ground state is in some doubt; see the notes after the results.", "structure": {"cell": {"a": 3.398, "c": 11.848}, "sites": [["Hf", "4a", 0, 0, 0], ["S", "4a", 0, 0, 0.4166]], "relaxed_in": "r²SCAN", "starting_structure": "a calculated one from the Alexandria database"}, "values": {"bulk_modulus_GPa": 161, "shear_modulus_GPa": 106, "young_modulus_GPa": 260, "poisson_ratio": 0.23, "elastically_stable": true, "elastic_constants_GPa": {"C11": 291, "C12": 107, "C13": 97.2, "C33": 268, "C44": 103, "C66": 150}, "density_g_per_cm3": 10.2, "hydrostatic_bulk_modulus_GPa": 161, "bulk_modulus_bounds_GPa": [161, 161], "shear_modulus_bounds_GPa": [104, 108], "universal_anisotropy_index": 0.18, "bulk_over_shear_modulus": 1.52, "young_moduli_along_x_y_z_GPa": [235, 235, 220], "linear_compressibilities_along_x_y_z_per_TPa": [1.95, 1.95, 2.32], "longitudinal_sound_speed_km_per_s": 5.44, "transverse_sound_speed_km_per_s": 3.22, "mean_sound_speed_km_per_s": 3.56, "debye_temperature_K": 412, "minimum_lattice_thermal_conductivity_W_per_m_K": 0.99}, "ground_state": {"method": "r²SCAN", "program": "dft", "energy_above_hull_meV_per_atom": 26, "magnetic_order": "none"}, "notes_on_the_results": {"notes": ["The remaining notes are on the crystal's structure and ground state.", "The crystal lies 26 meV per atom above another structure of this formula, one from the Materials Project in space group P-6m2.", "In r²SCAN, a gap as narrow as this crystal's is often half the real one, or less."]}, "run_times": {"this_property": ["r²SCAN relaxation in a fixed cell for the elastic constants, 4 runs (4 atoms, 22×22×22 k-mesh): from 34 s (3 steps) to 69 s (4 steps) on 16 vCPUs (AMD EPYC), summing to 3.2 min."]}}